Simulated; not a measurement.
{"title": "BH₃(g) + Cl* → BH₂* + HCl(g), at a surface Si atom on Cl-covered Si(110)", "sort": "exchange with a surface group", "process": "epitaxy on Si from the vapour, or its doping, pretreatment or contamination", "equation": "BH₃(g) + Cl* → BH₂* + HCl(g)", "surface": "Cl-covered Si(110): unreconstructed. Each dangling bond bears Cl. That layer is crowded, so taking an atom from it also relieves strain. The site is a surface Si atom. In the equation, * marks a group on the surface.", "molecules": ["borane"], "series": [{"series": "exchange with a surface group, as the reaction changes (crystal: Si; face: (110); cover of the other sites: Cl; at a surface Si atom)", "what_changes": "the reaction", "here": "BH₃(g) + Cl* → BH₂* + HCl(g)"}, {"series": "exchange with a surface group, as the face changes (reaction: BH₃(g) + Cl* → BH₂* + HCl(g); crystal: Si; cover of the other sites: Cl; at a surface Si atom)", "what_changes": "the face", "here": "(110)"}, {"series": "exchange with a surface group, as the crystal changes (reaction: BH₃(g) + Cl* → BH₂* + HCl(g); face: (110); cover of the other sites: Cl)", "what_changes": "the crystal", "here": "Si, at a surface Si atom"}], "method": {"slab": "The slab has 5 atomic layers, and was built at the bulk's r²SCAN+rVV10 lattice constants. Its lowest layer is held, as is the underside's ending of H. The top's reconstruction and cover were chosen, and weren't tested against others. For this record DFT relaxed all but the 24 held atoms of the slab's 84 (Si₆₀H₁₂Cl₁₂), in a periodic cell of 11.53 by 10.87 Å at 90° (1.25 nm²) that is 25 Å high.", "dft": "Plane-wave PAW DFT in our DFT code, with a cutoff of 510 eV (around which the plane waves fade out), a 2×2 mesh of k-points shifted from Γ by 0.5 and 0.5 of a step, Gaussian smearing of 0.02 eV and a dipole correction. Each gas is one molecule in a box, at the same cutoff. Structures were converged on r²SCAN+rVV10's own forces, to 0.03 eV/Å unless a doubt says otherwise, by our optimiser, in which a learned potential only chooses the next point. Each energy is then a single point with a search for lower electronic states, magnetic ones included. The values in HSE06-D3(BJ), rev-vdW-DF2, RPBE and ωB97M-V are such single points on r²SCAN+rVV10's structures, and not those methods' own minima or saddles. RPBE has no dispersion term, so can put a state that dispersion binds, as it does a large adsorbed molecule, far too high.", "search": "Paths were searched with the potential PET-MAD (PET-MAD-S 1.6, learned from r²SCAN without spin), with D3(BJ) added. From 1 choice of reacting atoms it relaxed 240 poses with the bonds half made, tried to climb from 48 of them to saddles, and drove the bonds from 78 other starts, and found 0 paths. A path, or another reaction altogether, may exist.", "zero_point_terms": "They are harmonic, from the vibrations of 9 atoms at and around the reacting bonds, with all the others held. Each is for r²SCAN+rVV10's own states, and needn't suit a method whose value is between others. "}, "known_errors": ["This sort of step hasn't been checked against measurements. Where 17 of our saddles' energies from the gas were set against experiments, mostly for small molecules on silicon and metals, r²SCAN+rVV10 was off by 0.38 eV on average (70% of their mean size), and too low in 16. On the same structures the error was 0.30 eV (55%) in rev-vdW-DF2, 0.28 eV (51%) in RPBE.", "In 94 random steps of this kind, a second search with two to four times the tries found a path more than 0.1 eV lower, or one with no barrier, in 6, where barriers averaged 1.0 eV. Six slower ones hadn't ended, and neither search can find a mechanism that wasn't among its routes.", "On our structures, mostly of non-metals, VASP's single points repeated 133 of r²SCAN+rVV10's barriers to 0.008 eV on average (1% of their mean size), and 159 reaction energies to 0.012 eV (1%). A finer k-mesh moved such values by under 0.01 eV on average (under 1%), and by 0.17 eV at most.", "Energies are electronic ones, extrapolated to no smearing, with no zero-point, thermal or entropy terms and no spin–orbit coupling. They hold for this slab and coverage, and the slab's size wasn't varied for this case."], "reacting_bonds": {"where_the_product's_search_began": "the two bonds swap partners", "bonds_to_form": ["B85–Si5", "H86–Cl83"], "bonds_to_break": ["B85–H86", "Si5–Cl83"]}, "outcome": "No path for this step was found, so the barrier is unknown. One search ended thus: “The search with the potential found no path.” The product is the lowest that a separate search with the potential found, relaxed by DFT.", "values": [{"quantity": "barrier", "definition": "No path was found.", "eV": null}, {"quantity": "reaction energy", "definition": "The energy of the products apart less that of the reactants apart. It's negative where the step releases energy.", "eV": {"r²SCAN+rVV10": 0.34, "HSE06-D3(BJ)": 0.32, "rev-vdW-DF2": 0.24, "RPBE": 0.19, "ωB97M-V": 0.46}, "agreement": "The slab's 4 methods with dispersion agree on the sign, and span 0.22 eV, or 65% of r²SCAN+rVV10's value. RPBE, without dispersion, has the same sign as r²SCAN+rVV10.", "zero_point_term_to_add_eV": {"r²SCAN+rVV10": 0.03}}], "states": {"about": "All of these are r²SCAN+rVV10's, unless a key names another method. An atom's number is its place in the cell, and a bonded neighbour is any atom within about 1.3 times the sum of the covalent radii, which at a saddle can be a mere contact. Stiff vibrations are the harmonic ones above 1300 cm⁻¹, of the atoms around the reacting bonds alone. Bader's charges are left out where their basins were doubtful, and on a slab with covalent bonds between like atoms, where their signs can mislead. Löwdin's are on another scale, and are too positive by the electrons that their orbitals miss, as their mean shows. A slab's gap and edges are those of the whole thin slab at its k-points, surface states and underside included, so they aren't the material's own. Those points omit Γ, so they can overstate even the slab's gap, and serve only to compare states. Where a molecule has no bound empty level, its LUMO is a state of its box. The dipole is the whole cell's, and is positive where its positive end is on top.", "in_order": [{"state": "the surface before the step", "is": "a minimum", "lengths_Å": {"Si5–Cl83": 2.05}, "bonded_neighbours_Å": {"Si5": "Cl83 2.05, Si3 2.32, Si2 2.32, Si17 2.34", "Cl83": "Si5 2.05"}, "loewdin_charges_e": {"Si5": 0.34, "Cl83": -0.18, "mean of all atoms": 0.05}, "gap_eV": {"r²SCAN+rVV10": 2.05, "HSE06-D3(BJ)": 2.49}, "band_edges_from_the_vacuum_eV": {"r²SCAN+rVV10": {"highest_filled": -6.44, "lowest_empty": -4.39}, "HSE06-D3(BJ)": {"highest_filled": -6.77, "lowest_empty": -4.28}}, "dipole_e_Å": -0.85}, {"state": "the arriving gas", "is": "a molecule of BH₃", "lengths_Å": {"B85–H86": 1.19}, "stiff_vibrations_per_cm": [2560, 2691, 2692], "bonded_neighbours_Å": {"B85": "H87 1.19, H88 1.19, H86 1.19", "H86": "B85 1.19"}, "loewdin_charges_e": {"B85": 0.02, "H86": 0.06, "mean of all atoms": 0.05}, "homo_lumo_gap_eV": {"r²SCAN+rVV10": 6.27, "HSE06-D3(BJ)": 7.17}}, {"state": "the surface after the step", "is": "a minimum", "lengths_Å": {"B85–Si5": 2.04}, "stiff_vibrations_per_cm": [2622, 2717], "bonded_neighbours_Å": {"Si5": "B85 2.04, Si17 2.32, Si2 2.32, Si3 2.34", "B85": "H87 1.18, H88 1.19, Si5 2.04, Cl78 2.17"}, "loewdin_charges_e": {"Si5": 0.14, "B85": -0.34, "mean of all atoms": 0.05}, "gap_eV": {"r²SCAN+rVV10": 1.99, "HSE06-D3(BJ)": 2.43}, "band_edges_from_the_vacuum_eV": {"r²SCAN+rVV10": {"highest_filled": -6.37, "lowest_empty": -4.38}, "HSE06-D3(BJ)": {"highest_filled": -6.69, "lowest_empty": -4.26}}, "dipole_e_Å": -0.82, "other_bonds_since_the_reactants": "Cl78–B85 formed"}, {"state": "the leaving gas", "is": "a molecule of HCl", "lengths_Å": {"H86–Cl83": 1.28}, "stiff_vibrations_per_cm": [2972], "bonded_neighbours_Å": {"Cl83": "H86 1.28", "H86": "Cl83 1.28"}, "loewdin_charges_e": {"Cl83": -0.19, "H86": 0.28, "mean of all atoms": 0.05}, "homo_lumo_gap_eV": {"r²SCAN+rVV10": 7.77, "HSE06-D3(BJ)": 8.29}}]}, "structures": {"about": "Positions in Å of the reacting groups and the atoms that hold them, with the vacuum along +z. The slab is periodic in its plane, so two bonded atoms may be printed a cell apart. The minima and saddles are r²SCAN+rVV10's.", "the surface before the step": "Si2 3.84 1.39 14.80; Si3 7.69 1.39 14.80; Si5 5.76 2.68 14.82; Si17 5.76 4.09 12.95; Cl78 3.84 5.99 16.67; Cl83 5.76 3.45 16.72", "the surface after the step": "Si2 3.86 1.45 14.78; Si3 7.55 1.52 14.92; Si5 5.67 2.91 14.92; Si17 5.77 4.07 12.91; Cl78 4.25 5.63 16.55; B85 5.31 3.75 16.75; H87 6.23 4.10 17.40; H88 4.41 3.19 17.30"}, "run_times": ["relaxations with the learned potential PET-MAD and D3(BJ) (84 atoms): 43 s on 8 vCPUs (AMD EPYC).", "search for the step's paths with the learned potential PET-MAD and D3(BJ), 2 runs (88 atoms): 3,832 to 12,098 s each on 16 vCPUs (AMD EPYC).", "search for the lowest product with the learned potential PET-MAD and D3(BJ) (88 atoms): 205 s on 16 vCPUs (AMD EPYC).", "r²SCAN+rVV10 relaxation in our DFT code, with the learned potential PET-MAD choosing the steps, 2 runs (84 to 86 atoms): 32 to 56 s each on 16 vCPUs (AMD EPYC).", "r²SCAN+rVV10 single point in our DFT code, with a search for lower electronic states, 2 runs (84 to 86 atoms): 48 to 128 s each on 16 vCPUs (AMD EPYC, Intel Xeon).", "r²SCAN+rVV10 relaxation of a molecule in our DFT code, with the learned potential PET-MAD choosing the steps, 2 runs (2 to 4 atoms): 18 to 22 s each on 8 vCPUs (AMD EPYC).", "r²SCAN+rVV10 single point of a molecule in our DFT code, with a search for lower electronic states, 2 runs (2 to 4 atoms): 20 to 21 s each on 8 vCPUs (AMD EPYC).", "rev-vdW-DF2 single point of a molecule in our DFT code, with a search for lower electronic states, 2 runs (2 to 4 atoms): 9 to 14 s each on 8 vCPUs (AMD EPYC).", "RPBE single point of a molecule in our DFT code, with a search for lower electronic states, 2 runs (2 to 4 atoms): 6 to 7 s each on 8 vCPUs (AMD EPYC).", "HSE06-D3(BJ) single point of a molecule in our DFT code, with a search for lower electronic states, 2 runs (2 to 4 atoms): 12 s each on 8 vCPUs (AMD EPYC).", "ωB97M-V single point of a molecule in our DFT code, with a search for lower electronic states, 2 runs (2 to 4 atoms): 25 to 32 s each on 8 vCPUs (AMD EPYC).", "rev-vdW-DF2 single point in our DFT code, with a search for lower electronic states, 2 runs (84 to 86 atoms): 33 to 142 s each on 16 vCPUs (AMD EPYC, Intel Xeon).", "RPBE single point in our DFT code, with a search for lower electronic states, 2 runs (84 to 86 atoms): 35 to 73 s each on 16 vCPUs (AMD EPYC, AMD EPYC 9755).", "HSE06-D3(BJ) single point in our DFT code, with a search for lower electronic states (84 atoms): 22 s on one H200.", "ωB97M-V single point in our DFT code, with a search for lower electronic states (84 atoms): 38 s on one H200.", "HSE06-D3(BJ) single point in our DFT code, with a search for lower electronic states (86 atoms): 15 s on one H100.", "ωB97M-V single point in our DFT code, with a search for lower electronic states (86 atoms): 41 s on one H100.", "r²SCAN+rVV10 force constants by finite differences in our DFT code, 2 runs (84 to 86 atoms): 172 to 572 s each on 16 vCPUs (AMD EPYC, Intel Xeon).", "r²SCAN+rVV10 force constants by finite differences in our DFT code, 2 runs (2 to 4 atoms): 39 s each on 8 vCPUs (AMD EPYC, Intel Xeon)."]}